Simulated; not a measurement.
{"formula": "Ta3Mo13", "space_group": "Amm2", "property": "Bader charges", "method": {"name": "r²SCAN, with Bader's analysis of the density", "program": "our DFT code", "known_error": "In our tests on over 100 crystals, our DFT code's and VASP's mean charges of an element differed by 0.01 e in the median, and by about 0.3 e at most, in perchlorates, where our DFT code's match a calculation with all the electrons."}, "notes": ["Sites are numbered by element in the order of the structure's list, and are given only where an element's atoms differ by 0.05 e or more.", "A Bader charge is not an oxidation state: in a salt it's usually smaller, and in an alloy it also counts how the atoms share the space.", "Our own script averages the atoms' charges, and gives any maximum of the density on a bond between two like atoms of a non-metal or metalloid to those atoms.", "Electrons between the atoms, as in an electride, count as an atom's unless the density has a maximum there.", "The values leave out spin–orbit coupling."], "values": {"mean_charges_e": {"Ta": 0.62, "Mo": -0.14}, "charges_of_unlike_sites_e": {"Mo1": -0.04, "Mo2": -0.01, "Mo3": -0.03, "Mo4": -0.02, "Mo5": -0.29, "Mo6": -0.15, "Mo7": -0.22}, "mean_basin_volumes_Å3": {"Ta": 14.9, "Mo": 16.3}}, "structure": {"cell": {"a": 8.983, "b": 6.353, "c": 8.983}, "sites": [["Ta", "2a", 0, 0, 0], ["Ta", "4c", 0.2506, 0, 0.2479], ["Mo", "2a", 0, 0, 0.4973], ["Mo", "2b", 0.5, 0, 0.4974], ["Mo", "2b", 0.5, 0, 0.9997], ["Mo", "4c", 0.2508, 0, 0.7492], ["Mo", "4d", 0, 0.2471, 0.7486], ["Mo", "4e", 0.5, 0.2471, 0.7486], ["Mo", "8f", 0.2528, 0.2486, 0.4986]], "relaxed_in": "r²SCAN", "starting_structure": "a calculated one from the Alexandria database"}, "ground_state": {"method": "r²SCAN", "program": "our DFT code", "energy_above_hull_meV_per_atom": 10, "magnetic_order": "none"}, "run_times": {"this_property": ["Our DFT code, r²SCAN single point with Bader charges (16 atoms, 360 k-points): 31 s on 16 vCPUs (AMD EPYC)."]}}